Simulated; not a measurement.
{"formula": "Zr2CoRhBi2", "space_group": "Pm", "property": "orbital make-up of the electronic states", "method": {"name": "r²SCAN, with Löwdin's projections of the states", "program": "our DFT code", "known_error": "In our tests on 61 crystals, our DFT code and VASP agreed within 0.05 eV on a centre and 1 point on a share nine times in ten, but another choice of orbitals often changes a share by 10 to 60% of itself, and typically moves a centre by 0.1 eV, or by 0.3 for an early metal's d and 0.7 for a metal's p."}, "notes": ["Our DFT code projects the states on free atoms' orbitals, made orthogonal by Löwdin's method, and our own script averages over energy, so counts and shares are approximate.", "A shell's centre is the mean energy of the middle 80% of its filled states, over all its element's atoms, and its marks are the means around their 10% and 90% points. Its count includes its share of the bonds, so a formally empty shell has one too.", "Energies are from the valence-band top, and states are counted down to −12 eV, or −17 for Zr 4d, Bi 6s and Bi 6p. A shell may have gaps between its marks, so its centre is a mean and needn't be a level. Weight in a distant band can pull a mark far out, and the centre too.", "The shares of the highest filled and the lowest empty state are means over any states that are degenerate with them. Those within 0.3 eV can differ, since a flatter band nearby can outweigh that state.", "The rest of the states lies in shells that aren't named, such as most elements' outer s, or in no orbital, as between the atoms. Most metals' empty p shells aren't projected on, so their neighbours' counts and shares take in part of that weight.", "These states are calculated without spin–orbit coupling, which would split Bi 6p.", "The remaining notes are on the crystal's structure and ground state.", "r²SCAN puts the magnetic metals Cr, Fe and Co too low in energy beside many of their compounds, so one that has been made can seem unstable, most of all where that element is among its competing phases."], "caution": "The crystal's structure or ground state is in some doubt; see the notes after the results.", "structure": {"cell": {"a": 7.722, "b": 4.451, "c": 14.776, "beta": 99.9}, "sites": [["Zr", "1a", 0, 0, 0], ["Zr", "1a", 0.2447, 0, 0.7513], ["Zr", "1a", 0.4937, 0, 0.502], ["Zr", "1a", 0.7468, 0, 0.2444], ["Zr", "1b", 0.0025, 0.5, 0.5029], ["Zr", "1b", 0.2459, 0.5, 0.2448], ["Zr", "1b", 0.4996, 0.5, 0.0021], ["Zr", "1b", 0.7549, 0.5, 0.7538], ["Co", "1a", 0.1859, 0, 0.5647], ["Co", "1a", 0.6864, 0, 0.0623], ["Co", "1a", 0.9391, 0, 0.8149], ["Co", "1b", 0.1863, 0.5, 0.0615], ["Rh", "1a", 0.4328, 0, 0.3093], ["Rh", "1b", 0.4362, 0.5, 0.8144], ["Rh", "1b", 0.6861, 0.5, 0.5653], ["Rh", "1b", 0.9358, 0.5, 0.3094], ["Bi", "1a", 0.1234, 0, 0.3794], ["Bi", "1a", 0.3713, 0, 0.1192], ["Bi", "1a", 0.6326, 0, 0.8786], ["Bi", "1a", 0.8813, 0, 0.6295], ["Bi", "1b", 0.119, 0.5, 0.8779], ["Bi", "1b", 0.3662, 0.5, 0.625], ["Bi", "1b", 0.6236, 0.5, 0.3753], ["Bi", "1b", 0.8724, 0.5, 0.119]], "relaxed_in": "r²SCAN", "starting_structure": "a calculated one from the Open Quantum Materials Database"}, "values": {"filled_shells": {"Zr 4d": {"electrons_per_atom": 3.0, "centre_eV": -2.03, "lower_mark_eV": -5.4, "upper_mark_eV": -0.5}, "Co 3d": {"electrons_per_atom": 8.1, "centre_eV": -1.27, "lower_mark_eV": -2.6, "upper_mark_eV": -0.6}, "Rh 4d": {"electrons_per_atom": 8.4, "centre_eV": -2.63, "lower_mark_eV": -4.1, "upper_mark_eV": -1.3}, "Bi 6s": {"electrons_per_atom": 1.6, "centre_eV": -11.46, "lower_mark_eV": -11.9, "upper_mark_eV": -9.2}, "Bi 6p": {"electrons_per_atom": 3.6, "centre_eV": -3.3, "lower_mark_eV": -5.0, "upper_mark_eV": -0.9}}, "shares_within_0.3_eV_of_the_valence_band_top_percent": {"Zr 4d": 55, "Co 3d": 20, "Bi 6p": 14, "Rh 4d": 6, "the rest": 5}, "shares_within_0.3_eV_of_the_conduction_band_bottom_percent": {"Zr 4d": 39, "Co 3d": 34, "Bi 6p": 12, "Rh 4d": 11, "Bi 6s": 1, "the rest": 3}, "shares_of_the_highest_filled_state_percent": {"Zr 4d": 73, "Bi 6p": 12, "Co 3d": 5, "Rh 4d": 4, "the rest": 6}, "shares_of_the_lowest_empty_state_percent": {"Co 3d": 41, "Zr 4d": 35, "Rh 4d": 11, "Bi 6p": 10, "the rest": 2}}, "ground_state": {"method": "r²SCAN", "program": "our DFT code", "energy_above_hull_meV_per_atom": 10, "magnetic_order": "none"}, "notes_on_the_results": {"notes": ["The remaining notes are on the crystal's structure and ground state.", "Spin–orbit coupling narrows the gap in r²SCAN little, if at all. In our tests on such compounds of Pb, Bi or Po, that gap was typically 20 to 30% narrower than HSE06's, which may itself be too wide."]}, "run_times": {"this_property": ["Our DFT code, r²SCAN single point with density of states (24 atoms, 84 k-points, 416-point k-mesh for the density of states): 4.3 min on 16 vCPUs (AMD EPYC)."]}}